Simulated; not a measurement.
{"formula": "Sc3Ru3Ge2B", "space_group": "P-62m", "property": "surface energy and work function", "of": {"face": "(1 1 -2 0)", "terminations": ["2 Ru, with Ge2B at 0.81 Å beneath it as cut", "Ru, with 2 Sc at 0.33 Å beneath it as cut"]}, "method": {"name": "r²SCAN on a slab", "program": "dft", "known_error": "In our r²SCAN tests, work functions were 0.2 eV too low on average and up to 0.7 (37 faces of 16 crystals), and five elements' mean surface energies within 21% of measurement; compounds' are untested."}, "notes": ["The surface stress is rough: in our test on one face of a metal, it went from 0.8 to 1.9 N/m with the mesh and the thickness.", "The cut breaks 25.7 Sc–Ru (2.79 to 3.13 Å), 10.3 Ru–Ge (2.69 Å), 10.3 Sc–Ge (2.71 Å) and 2.6 Sc–B (2.58 Å) bonds per nm², for the two new faces together.", "The slab's two sides differ, so its energy and stress are their means, and any pair of numbers is in the order of the terminations.", "The slab is bare and stoichiometric. A learned potential (PET-OMat) chose its cut and starting positions, from which r²SCAN relaxed it, with its middle held. A reconstruction may have been missed, and no other thickness was tried."], "values": {"mean_surface_energy_J_per_m2": 2.11, "work_function_eV": [4.57, 3.84], "mean_tensile_surface_stress_averaged_over_directions_N_per_m": 1.5, "outer_atoms_move_out_from_slab_middle_A": [{"Ru": -0.23}, {"Ru": -0.09}]}, "structure": {"cell": {"a": 6.869, "c": 3.272}, "sites": [["Sc", "3f", 0.3756, 0, 0], ["Ru", "3g", 0.7645, 0, 0.5], ["Ge", "2d", "1/3", "2/3", 0.5], ["B", "1a", 0, 0, 0]], "relaxed_in": "r²SCAN", "starting_structure": "a guess, made by putting other elements into another crystal's structure, and relaxing or resizing it with learned potentials", "slab": {"atoms": 27, "thickness_A": 10.3, "surface_cell": {"a": 3.27, "b": 11.9, "gamma": 90.0}}}, "ground_state": {"method": "r²SCAN", "program": "dft", "energy_above_hull_meV_per_atom": 0, "magnetic_order": "none"}, "notes_on_the_results": {"notes": ["Another cut of this face gives 2.3 J/m², as the mean of its two sides."]}, "run_times": {"this_property": ["The learned potential PET-OMat, first guess at the structure, which DFT may not use (9 atoms): 8 s on 4 vCPUs (AMD EPYC).", "The learned potential PET-OMat, screening and relaxations of candidate slabs, 3 runs (at most 112 atoms): from 34 s (1 face) to 3.9 min (9 faces) on 16 vCPUs, summing to 5.8 min.", "r²SCAN relaxation in a fixed cell, 4 runs (cell with vacuum): from 59 s (36 atoms, 36 k-points, 5 steps) to 2.0 min (27 atoms, 48 k-points, 5 steps) on 16 vCPUs (Intel Xeon), summing to 5.9 min.", "r²SCAN single point, 4 runs (cell with vacuum): from 50 s (36 atoms, 64 k-points) to 70 s (27 atoms, 85 k-points) on 16 vCPUs (Intel Xeon), summing to 4.1 min.", "r²SCAN single point, 3 runs (9 atoms): from 31 s (1,280 k-points) to 2.2 min (1,615 k-points) on 4 vCPUs (Intel Xeon), summing to 4.7 min.", "Together these used 4.5 vCPU-hours.", "These runs were for 4 cuts of its faces together."]}}